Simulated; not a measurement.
{"formula": "Sc3Ag2Ga", "space_group": "P4/mmm", "property": "optical response and colour of a metal", "method": {"name": "r²SCAN", "program": "dft", "known_error": "In our tests on 21 metals, its reflectance near 633 nm missed the measured one by 4 percentage points in the median, but by 19 to 28 in copper, TiN and AuAl₂, and in an earlier test by 38 in VN."}, "notes": ["The spectrum is that of independent particles, without local fields or spin–orbit coupling. The free electrons' damping isn't calculated, but taken as 0.1 eV. The transitions between bands are smeared by 0.1 eV, and their lifetimes, which would smooth peaks and dips, are left out.", "A reflectance is a flat surface's at normal incidence, and the colour is that of its mirror reflection in daylight. They and ε are means over polarisations. The film is free-standing and has that mean ε, and the sunlight is AM1.5G. The sphere is far smaller than the wavelength, and a value for a range is a mean over photon energy.", "r²SCAN puts the filled d bands of Ag too high, so any transitions from them begin too low, in a true metal by some tenths of an eV.", "The lowest plasmon is taken as the first energy at which ε₁ rises through zero with an ε₂ under 2, or under 5 if that zero is sharp. The strongest peak of energy loss can lie far higher. Over 8 eV ε₁ often grazes zero, so the plasmon can be many eV wide, and another zero could have counted. Its energy hasn't been tested against measurement."], "values": {"unscreened_plasma_energy_of_free_electrons_eV": 3.9, "least_unscreened_plasma_energy_over_polarisations_eV": 3.23, "polarisation_of_plasmon_and_onset": "across c", "lowest_plasmon_eV": 12.03, "interband_onset_eV": null, "reflectance_percent": {"450 nm": 42, "550 nm": 46, "633 nm": 53, "650 nm": 55}, "permittivity_at_633_nm": {"ε1": -3.7, "ε2": 13}, "interband_ε2": {"0.5 eV": 68, "0.75 eV": 32, "1 eV": 22, "1.25 eV": 22, "1.5 eV": 19, "2 eV": 13, "3 eV": 9.2, "5 eV": 7.9}, "plasmonic_quality_−ε1/ε2_at_633_nm": 0.28, "colour_CIELAB": {"L*": 74, "a*": 3, "b*": 5, "C*": 6}, "sunlight_absorbed_by_an_opaque_piece_percent": 45, "daylight_through_a_10_nm_film_percent": 36, "width_of_hyperbolic_range_eV": 0.0, "absorption_of_a_small_sphere_in_water_um2_per_um3": {"400 to 700 nm": 22, "700 to 1350 nm": 7.0}, "mean_interband_ε2_from_800_to_2500_nm": 29}, "structure": {"cell": {"a": 3.38, "c": 10.241}, "sites": [["Sc", "1a", 0, 0, 0], ["Sc", "2g", 0, 0, 0.3386], ["Ag", "2h", 0.5, 0.5, 0.1725], ["Ga", "1d", 0.5, 0.5, 0.5]], "relaxed_in": "r²SCAN", "starting_structure": "a calculated one from the Alexandria database"}, "ground_state": {"method": "r²SCAN", "program": "dft", "energy_above_hull_meV_per_atom": 21, "magnetic_order": "none"}, "notes_on_the_results": {"notes": ["The free electrons' plasma energy is 3.90 eV (4.2 across c and 3.2 along c). The plasmon is given for light polarised across c, where the crystal conducts best. That polarisation's ε₁ first rises through zero at 2.94 eV, but with an ε₂ of 9.1 that is too damped to count as a plasmon. The lowest zero that is sharp, or has little loss, is the plasmon at 12.03 eV.", "Up to 8 eV, the mean ε₂ of the transitions between bands has a local peak of 8.9 at 6.3 eV. For light polarised across c, the ε₂ of the transitions between bands is already over 1 at 0.3 eV, the lowest energy that is looked at, so no onset is given. A clear window, in which it stays under 1 just above the plasmon, is looked for only where the plasmon lies under 5 eV.", "At 633 nm, depending on the polarisation, it reflects 55% across c and 50% along c, a contrast of 4 points by the unrounded values.", "The absorption of a small sphere of it in water has no strong, clear peak between 0.5 and 5 eV, but rises to 55 μm² per μm³ by 5 eV. The sphere's plasmon needs ε₁ near −3.5 and a small ε₂.", "From 2.23 eV to 2.94 eV, ε₁ is negative for one polarisation and positive for another, and that is the widest of several such stretches. But to count as hyperbolic it has to be larger in size than ε₂ in both, and no such range is 0.05 eV wide. Within that stretch it comes nearest at 2.69 eV, where ε is −0.79 + 9.9i across c and 0.76 + 9.7i along c."]}, "run_times": {"this_property": ["r²SCAN single point with independent-particle optics (6 atoms, 486 k-points, 94 bands, k·p interpolation between the k-points): 53 s on 4 vCPUs (AMD EPYC)."]}}